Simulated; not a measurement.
{"fragment": "EtCp", "formula": "C7H9", "abbreviations": {"EtCp": "ethylcyclopentadienyl, C7H9"}, "face": "Ru(10-11)", "about": "Part of a network of reactions for the thermal atomic layer deposition of Ru on itself. The slab was cut from the crystal at rev-vdW-DF2's lattice (a = 2.711, c = 4.276 Å), and is 6.5 Å thick, with its lowest 50% of atoms held. In rev-vdW-DF2 its surface energy is 10% above that of the lowest face that was tried, (0001). In rev-vdW-DF2's tests of this slab with Cl, CO and an adatom, a finer k-mesh than the energies' moved an energy of adsorption by up to 0.02 eV (1.0%), a wider cell (where the site was the same) by 0.008 eV (0.4%), and more held layers by 0.09 eV (4.8%), where the percentages are of those energies' mean size.", "method": "Plane-wave PAW DFT. rev-vdW-DF2 made the structures and vibrations, from starts that learned potentials proposed, and r²SCAN+rVV10, optB88-vdW and RPBE are single points on those structures. optB88-vdW is close kin to rev-vdW-DF2, so their agreement shows little, and RPBE has no dispersion, so it binds large fragments too weakly. A star marks what is adsorbed. Each fragment is alone in its cell on a clean face, where a film that grows is crowded and rough. Energies are electronic, with no zero-point energy unless they say so. The slab is Ru56, with its lowest 28 atoms held, in a cell of 0.93 nm² by 25 Å, with a dipole correction. Its k-mesh is 2×2 shifted for structures and 3×3 for energies, which are extrapolated from a Gaussian smearing of 0.2 eV. Each energy had a search for lower electronic states. rev-vdW-DF2's also tested for a magnet, and the other methods have spin only where it found one. Free molecules and solids were relaxed in rev-vdW-DF2 too, in cells and meshes of their own, and each method has one cutoff for them and the slab. Atoms count as bonded within 1.22 times the sum of their covalent radii plus 0.1 Å, and hollows of different stacking aren't told apart. Wavenumbers are with the slab held still, so by the reduced mass the stretch of a bond to one of its atoms is too low, by up to about half where that atom is much the lighter.", "search": "The learned potential PET-MAD relaxed 112 starts, which were made by docking it at random sites. It then tried 96 changes to the lowest. Another learned potential relaxed 144 more starts. DFT relaxed 5 of the proposed structures.", "known_errors": ["Against 9 binding energies of H, O and small molecules on Ru, Rh and Ir, derived from measurements, the mean absolute error was 0.33 eV (29% of the mean size) in rev-vdW-DF2, 0.49 (43%) in r²SCAN+rVV10, 0.33 (29%) in optB88-vdW and 0.29 (25%) in RPBE. In rev-vdW-DF2, all of them were too strong. RPBE's error is mostly that of NH₃ and two alkanes, which it binds too weakly or not at all. In rev-vdW-DF2, 7 differences between them of over 0.2 eV (0.61 on average) were 25% off, and 100% had the right sign. So rev-vdW-DF2 missed our pass mark (0.2 eV and 25%, with differences under 50% off and 85% right in sign). Trends between faces are barely tested. No measured case had a halogen, a precursor or a large ligand, or was on Mo or a compound.", "A random 75 early fragments were searched again, about three times as hard and from another seed. In rev-vdW-DF2 that found a state over 0.1 eV lower (3% of a mean formation energy) in 6 of them, by at most 0.8 eV. The larger ones among them had had about 50 to 65 starts on PET-MAD, where later ones have 112."], "first_starts_that_became_something_else_on_PET-MAD": {"cyclo[C(CH2CH3)CCHCHCH]* + H*": 7, "cyclo[C(CH2CH3)CHCCHCH]* + H*": 6}, "formation_energy_eV": {"reaction": "7 CH4(g) → (EtCp)* + 9.5 H2(g)", "rev-vdW-DF2": 4.25, "r²SCAN+rVV10": 4.79, "optB88-vdW": 4.44, "RPBE": 7.1, "range": "2.85 eV, 55% of their mean size (0.54 eV without RPBE)", "signs": "agree"}, "in_rev-vdW-DF2": {"bonded": "C to 1 Ru (×3); C to 2 Ru (×2)", "bonds_to_the_slab_Å": {"C8–Ru(s)": [2.18], "C9–Ru(s)": [2.19], "C11–Ru(s)": [2.15], "C13–Ru(s)": [2.27, 2.35], "C15–Ru(s)": [2.26, 2.38]}, "own_bonds_Å": {"C1–C5": 1.52, "C5–C8": 1.51, "C8–C9": 1.49, "C9–C11": 1.48, "C11–C13": 1.47, "C8–C15": 1.47, "C13–C15": 1.49}, "bader_charge_e": -0.57, "bader_charges_e": {"C1": 0.01, "C5": 0.06, "C8": -0.1, "C9": -0.15, "C11": -0.13, "C13": -0.2, "C15": -0.2}, "work_function_eV": {"clean": 5.2, "with_it": 4.07}, "d_band_centre_of_the_bonded_atoms_when_clean_eV": -1.38, "largest_move_of_a_slab_atom_Å": 0.11, "wavenumbers_cm-1": "82 109 130 153 192 235 302 330 347 386 426 518 534 642 715 731 740 755 772 869 883 907 923 948 996 1014 1029 1091 1142 1186 1220 1236 1257 1298 1306 1341 1390 1409 1442 2648 2777 2790 2872 2923 2968 2980 3024 3054", "poses_and_their_eV_above_it_on_the_structures_mesh": [["C to 1 Ru (×3); C to 2 Ru (×2)", 0.0], ["C to 1 Ru (×3); C to 2 Ru (×2)", 0.03], ["C to 1 Ru (×3); C to 2 Ru (×2)", 0.07], ["C to 1 Ru (×2); C to 2 Ru (×3)", 0.16], ["C to 1 Ru (×2); C to 2 Ru (×3)", 0.18]], "structure_Å": "C1 0.00 0.00 2.96; H2 0.36 -0.52 2.03; H3 0.70 0.82 3.18; H4 0.12 -0.77 3.74; C5 -1.45 0.45 2.86; H6 -2.09 -0.40 2.56; H7 -1.79 0.77 3.86; C8 -1.70 1.62 1.93; C9 -0.84 2.83 1.98; H10 -0.01 2.87 2.71; C11 -1.73 4.01 1.85; H12 -1.51 4.95 2.36; C13 -3.10 3.55 1.62; H14 -3.94 4.10 2.10; C15 -3.08 2.06 1.64; H16 -3.91 1.50 2.13; Ru(s) -1.98 1.39 -0.22; Ru(s) 0.26 2.79 0.09; Ru(s) -2.00 4.17 -0.27; Ru(s) -4.71 4.15 0.02; Ru(s) -4.70 1.41 0.03"}, "run_times": ["a search for a fragment's poses with the learned potential PET-MAD (72 atoms): 468 s on 16 vCPUs (Intel Xeon).", "relaxations with a learned potential, and not DFT (72 atoms): 17 s on one shared H100.", "rev-vdW-DF2 relaxation of a slab, 6 runs (56 to 72 atoms): 27 to 442 s each on 16 vCPUs (AMD EPYC, Intel Xeon).", "rev-vdW-DF2 single point on a slab, with a search for lower electronic states, 3 runs (56 to 72 atoms): 19 to 386 s each on 16 vCPUs (AMD EPYC).", "r²SCAN+rVV10 single point on a slab, with a search for lower electronic states, 2 runs (56 to 72 atoms): 107 to 291 s each on 16 vCPUs (AMD EPYC, Intel Xeon).", "optB88-vdW single point on a slab, with a search for lower electronic states, 2 runs (56 to 72 atoms): 53 to 68 s each on 16 vCPUs (AMD EPYC, Intel Xeon).", "RPBE single point on a slab, with a search for lower electronic states, 2 runs (56 to 72 atoms): 29 to 46 s each on 16 vCPUs (AMD EPYC, Intel Xeon).", "rev-vdW-DF2 force constants of an adsorbate by finite differences in the DFT code, 3 runs (72 atoms): 413 to 490 s each on 16 vCPUs (AMD EPYC)."]}